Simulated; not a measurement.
{"fragment": "cyclo[CCCHCHCH]", "formula": "C5H3", "face": "C54-TiSi₂(131)", "about": "Part of a network of reactions for the thermal atomic layer deposition of TiSi2 on itself. The slab was cut from the crystal at rev-vdW-DF2's lattice (a = 4.805, b = 8.267, c = 8.541 Å), and is 7.5 Å thick, with its lowest 50% of atoms held and Si and Ti outermost. In rev-vdW-DF2 its surface energy is 10% above that of the lowest face that was tried, (111), at chemical potentials midway between those of the film's equilibria with its two neighbouring solids. In rev-vdW-DF2's tests of this slab with Cl, CO and an adatom, a finer k-mesh than the energies' moved an energy of adsorption by up to 0.01 eV (0.8%), a wider cell (where the site was the same) by 0.008 eV (0.5%), and more held layers by 0.01 eV (0.7%), where the percentages are of those energies' mean size. By rev-vdW-DF2's static energies this ending would take up more Si even at the film's Si-poor limit, so a lone fragment here binds to a face that would probably be partly covered. The film is taken to be this form of the crystal, though it may grow in another, or be amorphous.", "method": "Plane-wave PAW DFT. rev-vdW-DF2 made the structures and vibrations, from starts that learned potentials proposed, and r²SCAN+rVV10, optB88-vdW and RPBE are single points on those structures. optB88-vdW is close kin to rev-vdW-DF2, so their agreement shows little, and RPBE has no dispersion, so it binds large fragments too weakly. A star marks what is adsorbed. Each fragment is alone in its cell on a clean face, where a film that grows is crowded and rough. Energies are electronic, with no zero-point energy unless they say so. The slab is Ti24Si48, with its lowest 36 atoms held, in a cell of 1.11 nm² by 25 Å, with a dipole correction. Its k-mesh is 2×2 shifted for structures and 3×3 shifted for energies, which are extrapolated from a Gaussian smearing of 0.2 eV. Each energy had a search for lower electronic states. rev-vdW-DF2's also tested for a magnet, and the other methods have spin only where it found one. Free molecules and solids were relaxed in rev-vdW-DF2 too, in cells and meshes of their own, and each method has one cutoff for them and the slab. Atoms count as bonded within 1.22 times the sum of their covalent radii plus 0.1 Å, and hollows of different stacking aren't told apart. Wavenumbers are with the slab held still, so by the reduced mass the stretch of a bond to one of its atoms is too low, by up to about half where that atom is much the lighter.", "search": "The learned potential PET-MAD relaxed 112 starts, which were made by docking it at random sites. It then tried 96 changes to the lowest. Another learned potential relaxed 144 more starts. DFT relaxed 3 of the proposed structures.", "known_errors": ["Against 9 binding energies of H, O and small molecules on Ru, Rh and Ir, derived from measurements, the mean absolute error was 0.33 eV (29% of the mean size) in rev-vdW-DF2, 0.49 (43%) in r²SCAN+rVV10, 0.33 (29%) in optB88-vdW and 0.29 (25%) in RPBE. In rev-vdW-DF2, all of them were too strong. RPBE's error is mostly that of NH₃ and two alkanes, which it binds too weakly or not at all. In rev-vdW-DF2, 7 differences between them of over 0.2 eV (0.61 on average) were 25% off, and 100% had the right sign. So rev-vdW-DF2 missed our pass mark (0.2 eV and 25%, with differences under 50% off and 85% right in sign). Trends between faces are barely tested. No measured case had a halogen, a precursor or a large ligand, or was on Mo or a compound.", "A random 75 early fragments were searched again, about three times as hard and from another seed. In rev-vdW-DF2 that found a state over 0.1 eV lower (3% of a mean formation energy) in 6 of them, by at most 0.8 eV. The larger ones among them had had about 50 to 65 starts on PET-MAD, where later ones have 112."], "first_starts_that_became_something_else_on_PET-MAD": {"cyclo[CCCCHCH]* + H*": 2, "CHCHCCCH*": 1}, "formation_energy_eV": {"reaction": "5 CH4(g) → cyclo[CCCHCHCH]* + 8.5 H2(g)", "rev-vdW-DF2": 4.47, "r²SCAN+rVV10": 5.2, "optB88-vdW": 4.48, "RPBE": 6.14, "range": "1.67 eV, 33% of their mean size (0.73 eV without RPBE)", "signs": "agree"}, "in_rev-vdW-DF2": {"bonded": "C to 1 Si and 1 Ti (×2); C to 1 Ti (×3)", "bonds_to_the_slab_Å": {"C1–Si(s)": [1.94], "C1–Ti(s)": [2.27], "C2–Si(s)": [1.85], "C2–Ti(s)": [2.27], "C3–Ti(s)": [2.4], "C5–Ti(s)": [2.46], "C7–Ti(s)": [2.38]}, "own_bonds_Å": {"C1–C2": 1.45, "C2–C3": 1.44, "C3–H4": 1.09, "C3–C5": 1.41, "C5–H6": 1.09, "C1–C7": 1.45, "C5–C7": 1.42, "C7–H8": 1.09}, "bader_charge_e": -1.88, "bader_charges_e": {"C1": -0.78, "C2": -0.84, "C3": -0.13, "H4": 0.06, "C5": -0.12, "H6": 0.06, "C7": -0.17, "H8": 0.04}, "work_function_eV": {"clean": 4.38, "with_it": 4.2}, "d_band_centre_of_the_bonded_atoms_when_clean_eV": 0.95, "largest_move_of_a_slab_atom_Å": 0.24, "wavenumbers_cm-1": "162 194 268 289 349 413 590 659 780 811 826 868 870 1015 1040 1080 1123 1208 1286 1366 1380 3069 3117 3132", "poses_and_their_eV_above_it_on_the_structures_mesh": [["C to 1 Si and 1 Ti (×2); C to 1 Ti (×3)", 0.0], ["C to 1 Si and 1 Ti (×2); C to 1 Ti (×3)", 0.27], ["C to 1 Si and 1 Ti (×2); C to 1 Ti (×2)", 0.62]], "structure_Å": "C1 0.00 0.00 1.03; C2 -0.28 1.41 1.22; C3 0.71 1.95 2.12; H4 0.76 2.98 2.46; C5 1.60 0.91 2.48; H6 2.45 1.00 3.15; C7 1.17 -0.28 1.84; H8 1.63 -1.26 1.97; Si(s) 0.19 -0.77 -0.74; Ti(s) 1.65 1.20 0.04; Si(s) -1.08 2.48 -0.07"}, "run_times": ["a search for a fragment's poses with the learned potential PET-MAD (80 atoms): 657 s on 16 vCPUs (AMD EPYC).", "relaxations with a learned potential, and not DFT (80 atoms): 19 s on one shared H100.", "rev-vdW-DF2 relaxation of a slab, 4 runs (72 to 80 atoms): 31 to 106 s each on 16 vCPUs (AMD EPYC, Intel Xeon).", "rev-vdW-DF2 single point on a slab, with a search for lower electronic states, 3 runs (72 to 80 atoms): 14 to 344 s each on 16 vCPUs (AMD EPYC).", "r²SCAN+rVV10 single point on a slab, with a search for lower electronic states, 2 runs (72 to 80 atoms): 104 to 273 s each on 16 vCPUs (AMD EPYC, Intel Xeon).", "optB88-vdW single point on a slab, with a search for lower electronic states, 2 runs (72 to 80 atoms): 31 to 55 s each on 16 vCPUs (AMD EPYC).", "RPBE single point on a slab, with a search for lower electronic states, 2 runs (72 to 80 atoms): 38 to 40 s each on 16 vCPUs (AMD EPYC, Intel Xeon).", "rev-vdW-DF2 force constants of an adsorbate by finite differences in the DFT code, 2 runs (80 atoms): 309 to 524 s each on 16 vCPUs (AMD EPYC, Intel Xeon)."]}